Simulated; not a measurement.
{"formula": "Lu(IO3)3", "space_group": "P2_1/c", "property": "Bader charges", "method": {"name": "r²SCAN, with Bader's analysis of the density", "program": "our DFT code", "known_error": "In our tests on over 100 crystals, our DFT code's and VASP's mean charges of an element differed by 0.01 e in the median, and by about 0.3 e at most, in perchlorates, where our DFT code's match a calculation with all the electrons."}, "notes": ["Sites are numbered by element in the order of the structure's list, and are given only where an element's atoms differ by 0.05 e or more.", "A Bader charge is not an oxidation state: in a salt it's usually smaller, and in an alloy it also counts how the atoms share the space.", "Our own script averages the atoms' charges, and gives any maximum of the density on a bond between two like atoms of a non-metal or metalloid to those atoms.", "The values leave out spin–orbit coupling.", "The remaining notes are on the crystal's structure and ground state.", "The gap in r²SCAN is typically 20 to 30% too narrow, by our tests.", "With spin–orbit coupling a gap in r²SCAN is usually too narrow, so it needn't be nearer the real one than the gap without."], "caution": "The crystal's structure or ground state is in some doubt; see the notes after the results.", "structure": {"cell": {"a": 8.665, "b": 6.14, "c": 16.373, "beta": 114.81}, "sites": [["Lu", "4e", 0.1501, 0.2296, 0.1099], ["I", "4e", 0.0742, 0.206, 0.3581], ["I", "4e", 0.3497, 0.6536, 0.5185], ["I", "4e", 0.4155, 0.5885, 0.801], ["O", "4e", 0.0665, 0.0282, 0.6855], ["O", "4e", 0.0916, 0.585, 0.6698], ["O", "4e", 0.1204, 0.6689, 0.4773], ["O", "4e", 0.1236, 0.1566, 0.4744], ["O", "4e", 0.3459, 0.1838, 0.2577], ["O", "4e", 0.3422, 0.5755, 0.8896], ["O", "4e", 0.346, 0.0502, 0.9359], ["O", "4e", 0.3622, 0.0124, 0.6365], ["O", "4e", 0.3715, 0.0262, 0.1117]], "relaxed_in": "r²SCAN", "starting_structure": "a calculated one from the Materials Project"}, "values": {"mean_charges_e": {"Lu": 2.32, "I": 2.74, "O": -1.17}, "charges_of_unlike_sites_e": {"I1": 2.76, "I2": 2.76, "I3": 2.69, "O1": -1.19, "O2": -1.19, "O3": -1.22, "O4": -1.17, "O5": -1.15, "O6": -1.13, "O7": -1.13, "O8": -1.16, "O9": -1.2}, "mean_basin_volumes_Å3": {"Lu": 11.8, "I": 16.5, "O": 15.1}}, "ground_state": {"method": "r²SCAN", "program": "our DFT code", "energy_above_hull_meV_per_atom": 0, "magnetic_order": "none"}, "notes_on_the_results": {"notes": ["The remaining notes are on the crystal's structure and ground state.", "The ground state's band edges weren't searched for again with spin–orbit coupling, so its gap with that may be too wide."]}, "run_times": {"this_property": ["Our DFT code, r²SCAN single point with Bader charges (52 atoms, 48 k-points): 71 s on 16 vCPUs (AMD EPYC)."]}}